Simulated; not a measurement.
{"formula": "MnHP2O7", "space_group": "P2_1/c", "property": "effective masses", "method": {"name": "r²SCAN+U without spin–orbit coupling or phonons, as the bare bands' conductivity masses, averaged over each edge's carriers at 300 K", "program": "The DFT code and BoltzTraP2 26.3.1"}, "notes": ["A carrier's mass is the harmonic mean over directions.", "The distance to the next band is the least at one k-point, among the states within 0.1 eV of the edge.", "The moments are held in their order, which a real crystal may have lost at 300 K. Another order, even of nearly the same energy, can halve or double a heavy mass.", "Values are capped at 50 mₑ. A heavier mass is only rough, and the interpolation's noise can make it far too light.", "These masses can depend strongly on the U, and with the same U two codes differed by a quarter in one of our tests. Real carriers in such a crystal may hop as small polarons, which are left out.", "The remaining notes are on the crystal's structure and ground state.", "In our tests on oxides, the gap in r²SCAN with a U missed measured ones by 0.5 eV on average, and was about as often too wide as too narrow.", "r²SCAN+U can choose the wrong magnetic order, or give one to a crystal that really has none."], "caution": "Some of these results are doubtful; see the notes after them.", "values": {"electron_mass_mₑ": "over 50", "electron_masses_by_direction_mₑ": {"along c": 25, "along b": "over 50", "normal to the bc plane": "over 50"}, "electron_density_of_states_mass_mₑ": 23, "effective_density_of_conduction_states_at_300_K_per_cm3": 2.7e+21, "distance_to_the_next_conduction_band_of_its_spin_eV": 0.0, "hole_mass_mₑ": 34, "hole_masses_by_direction_mₑ": {"at 3° from c": 20, "along b": 44, "at 3° from the normal to the bc plane": "over 50"}, "hole_density_of_states_mass_mₑ": 15, "effective_density_of_valence_states_at_300_K_per_cm3": 1.4e+21, "distance_to_the_next_valence_band_of_its_spin_eV": 0.0}, "structure": {"cell": {"a": 4.943, "b": 12.65, "c": 8.598, "beta": 113.48}, "sites": [["Mn", "4e", 0.133, 0.1265, 0.0059], ["H", "4e", 0.4835, 0.1708, 0.609], ["P", "4e", 0.1777, 0.6762, 0.2415], ["P", "4e", 0.4024, 0.0377, 0.7516], ["O", "4e", 0.0762, 0.1499, 0.2084], ["O", "4e", 0.0915, 0.7486, 0.5929], ["O", "4e", 0.1904, 0.0999, 0.8035], ["O", "4e", 0.254, 0.5694, 0.1652], ["O", "4e", 0.3065, 0.5123, 0.5974], ["O", "4e", 0.4534, 0.0916, 0.6063], ["O", "4e", 0.4586, 0.709, 0.388]], "relaxed_in": "r²SCAN+U (U = 1.7 eV on Mn)", "starting_structure": "a measured one from the Crystallography Open Database"}, "ground_state": {"method": "r²SCAN+U", "program": "dft", "energy_above_hull_meV_per_atom": 0, "magnetic_order": "antiferromagnetic"}, "notes_on_the_results": {"notes": ["Electrons: 25.1 mₑ along c, 160 along b and 950 normal to the bc plane, with a harmonic mean of 64. Their density-of-states mass, with all bands and valleys, is 22.7 mₑ. At the edge's own wavevector, the next band of its spin lies 0.02 eV higher. Among the states within 0.1 eV of the edge, that vertical distance falls to zero.", "Holes: 20.0 mₑ at 3° from c, 44.4 along b and 67 at 3° from the normal to the bc plane, with a harmonic mean of 34.3. Their density-of-states mass, with all bands and valleys, is 14.9 mₑ. At the edge's own wavevector, the next band of its spin lies 0.04 eV lower. Among the states within 0.1 eV of the edge, that vertical distance falls to zero.", "The gap of these bands, 2.16 eV, is well under HSE06's, 3.76, but HSE06 can overstate the gaps of such compounds, so either may be the nearer.", "The magnetic cell is twice as large as the crystal's primitive cell. That folds the bands, so the next band can be the same one, brought from another wavevector.", "The interpolation failed our checks on a uniform k-mesh of 60 points, so these masses are from one of 168, with any finer points near the band edges."], "on_the_method": {"known_error": "We have no test on magnets or on bands as narrow as its electrons' and holes', whose masses depend strongly on the functional and the U, and whose real carriers often hop as small polarons."}}, "run_times": {"this_property": ["r²SCAN+U single point with band energies, 16 runs (88 atoms, 48 k-points, spin-polarised): from 59 s (bands at 1 k-point) to 7.0 min (bands at 160 k-points) on 16 vCPUs (AMD EPYC), summing to 67 min.", "BoltzTraP2, band interpolation and Boltzmann transport, 2 runs (88 atoms, 20 bands): 6 s (54 irreducible k-points) and 10 s (332 irreducible k-points) on 4 vCPUs (AMD EPYC).", "Together these used 18 vCPU-hours."]}}